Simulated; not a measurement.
{"formula": "BiAuS2", "space_group": "Pm", "property": "spin–orbit splittings at the band edges", "method": {"name": "r²SCAN with spin–orbit coupling", "program": "dft", "known_error": "In our tests on 11 semiconductors with no atom heavier than tellurium, r²SCAN's split-off energies were typically 5% under the measured ones (in Carrier and Wei, arXiv:cond-mat/0403409), while its gaps are usually too narrow, and its spin splittings have had only one test against measurement (Sakano et al., arXiv:1205.3005)."}, "notes": ["The bands, and so the gap, were made self-consistent with spin–orbit coupling, with no atom moved.", "Coordinates of k are in the reciprocal axes of the conventional cell.", "The remaining notes are on the crystal's structure and ground state.", "The ground state's two gaps alone don't show whether spin–orbit coupling has inverted the bands.", "Without spin–orbit coupling, the gap in r²SCAN+rVV10 of a compound of Pb, Bi or Po can be far wider than the real one, as it is in PbTe and Bi₂Te₃.", "With spin–orbit coupling a gap in r²SCAN+rVV10 is usually too narrow, unless the bands are inverted, so it needn't be nearer the real one than the gap without."], "caution": "Some of these results are doubtful; see the notes after them.", "values": {"r²SCAN_gap_without_the_coupling_eV": 1.1, "r²SCAN_gap_with_the_coupling_eV": 0.59, "valence_top_at": "near k = (0.5, 0.23, −0.5)", "conduction_bottom_at": "near k = (0, 0.25, 0.5)", "valence_spin_splitting_meV": 130, "conduction_spin_splitting_meV": 700}, "structure": {"cell": {"a": 4.198, "b": 7.588, "c": 6.251, "beta": 101.26}, "sites": [["Bi", "1a", 0, 0, 0], ["Bi", "1b", 0.0232, 0.5, 0.8787], ["Au", "2c", 0.4079, 0.253, 0.3386], ["S", "1a", 0.7341, 0, 0.3485], ["S", "1b", 0.0708, 0.5, 0.3073], ["S", "2c", 0.5948, 0.2483, 0.8071]], "relaxed_in": "r²SCAN+rVV10", "starting_structure": "a calculated one from the Alexandria database"}, "ground_state": {"method": "r²SCAN+rVV10", "program": "dft", "energy_above_hull_meV_per_atom": 83, "magnetic_order": "none"}, "notes_on_the_results": {"notes": ["In so narrow a gap the coupling may have inverted the bands, which this calculation doesn't check.", "Without the coupling, neither edge is a threefold level that lies clear of the other bands, so no split-off energy is given.", "Spins at the valence edge: the band's two branches lie 131 meV apart. The edge lies 0.190 Å⁻¹ from the zone-boundary point k = (0.5, 0, −0.5), where time reversal makes them meet, and 106 meV higher than the band there. The mean of the two branches is higher at the edge too, and without the coupling the edge already lies 0.31 Å⁻¹ from that point. So it has been moved by something besides the splitting, and no linear coefficient describes it. Close to that point the band's branches part by 2αk, with α of 0.85 eV Å along [0 1 0], 0.44 roughly along [3 0 1], and next to nothing at right angles to both, which doesn't count as the edge's.", "Spins at the conduction edge: the band's two branches lie 701 meV apart, with their spins roughly along [3 0 1]. The edge is a valley away from the k-points at which time reversal makes them meet, so it has no linear coefficient. Of such points the band comes nearest to the edge at the zone-boundary point k = (0, 0, 0.5), 296 meV higher, near which its branches part by 2αk, with α of 2.47 eV Å along [0 1 0], 0.97 roughly along [1 0 0], and next to nothing at right angles to both.", "The remaining notes are on the crystal's structure and ground state.", "The crystal's strongest bonds, judged by their lengths, formed layers before its relaxation, and now form a three-dimensional network.", "Another structure of this formula, one built by analogy with a form of AgBiS₂, in space group P3_221, lies 27 meV per atom below the crystal."]}, "run_times": {"this_property": ["r²SCAN single point, 2 runs (8 atoms): 10 s (48 k-points) and 32 s (216 k-points) on 4 vCPUs (Intel Xeon).", "r²SCAN single point with band energies, 3 runs (8 atoms, 48 k-points): from 13 s (bands at 30 k-points) to 30 s (bands at 69 k-points) on 4 vCPUs (Intel Xeon), summing to 64 s.", "r²SCAN+SOC single point with band energies (8 atoms, 48 k-points, with a search for the band edges over many further k-points): 21 s on 16 vCPUs (AMD EPYC).", "Together these used 13 vCPU-minutes."]}}